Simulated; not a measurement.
{"formula": "La4Ni3Ag", "space_group": "Pmm2", "property": "optical response and colour of a metal", "method": {"name": "r²SCAN", "program": "dft", "known_error": "In our tests on 21 metals, its reflectance near 633 nm missed the measured one by 4 percentage points in the median, but by 19 to 28 in copper, TiN and AuAl₂, and in an earlier test by 38 in VN."}, "notes": ["The spectrum is that of independent particles, without local fields or spin–orbit coupling. The free electrons' damping isn't calculated, but taken as 0.1 eV. The transitions between bands are smeared by 0.1 eV, and their lifetimes, which would smooth peaks and dips, are left out.", "A reflectance is a flat surface's at normal incidence, and the colour is that of its mirror reflection in daylight. They and ε are means over polarisations. The film is free-standing and has that mean ε, and the sunlight is AM1.5G. The sphere is far smaller than the wavelength, and a value for a range is a mean over photon energy.", "r²SCAN misplaces the f levels of La, so the transitions from or to them are unreliable.", "The lowest plasmon is taken as the first energy at which ε₁ rises through zero with an ε₂ under 2, or under 5 if that zero is sharp. The strongest peak of energy loss can lie far higher. Over 8 eV ε₁ often grazes zero, so the plasmon can be many eV wide, and another zero could have counted. Its energy hasn't been tested against measurement."], "structure": {"cell": {"a": 3.974, "b": 4.707, "c": 10.362}, "sites": [["La", "1a", 0, 0, 0], ["La", "1b", 0, 0.5, 0.2958], ["La", "1c", 0.5, 0, 0.4902], ["La", "1d", 0.5, 0.5, 0.7503], ["Ni", "1a", 0, 0, 0.692], ["Ni", "1b", 0, 0.5, 0.5586], ["Ni", "1c", 0.5, 0, 0.2141], ["Ag", "1d", 0.5, 0.5, 0.0653]], "relaxed_in": "r²SCAN", "starting_structure": "a calculated one from the Alexandria database"}, "values": {"unscreened_plasma_energy_of_free_electrons_eV": 3.59, "least_unscreened_plasma_energy_over_polarisations_eV": 3.2, "polarisation_of_plasmon_and_onset": "along b", "lowest_plasmon_eV": 11.34, "interband_onset_eV": null, "reflectance_percent": {"450 nm": 52, "550 nm": 54, "633 nm": 55, "650 nm": 55}, "permittivity_at_633_nm": {"ε1": -0.87, "ε2": 20}, "interband_ε2": {"0.5 eV": 64, "0.75 eV": 33, "1 eV": 28, "1.25 eV": 23, "1.5 eV": 22, "2 eV": 20, "3 eV": 13, "5 eV": 5.1}, "plasmonic_quality_−ε1/ε2_at_633_nm": 0.04, "colour_CIELAB": {"L*": 78, "a*": 1, "b*": 1, "C*": 2}, "sunlight_absorbed_by_an_opaque_piece_percent": 42, "daylight_through_a_10_nm_film_percent": 24, "width_of_hyperbolic_range_eV": 0.0, "absorption_of_a_small_sphere_in_water_um2_per_um3": {"400 to 700 nm": 17, "700 to 1350 nm": 6.0}, "mean_interband_ε2_from_800_to_2500_nm": 31}, "ground_state": {"method": "r²SCAN", "program": "dft", "energy_above_hull_meV_per_atom": 31, "magnetic_order": "none"}, "notes_on_the_results": {"notes": ["The free electrons' plasma energy is 3.59 eV (3.7 along a, 3.8 along b and 3.2 along c). The plasmon is given for light polarised along b, where the crystal conducts best. That polarisation's ε₁ first rises through zero at 2.36 eV, but with an ε₂ of 13 that is too damped to count as a plasmon. The lowest zero that is sharp, or has little loss, is the plasmon at 11.34 eV.", "For light polarised along b, the ε₂ of the transitions between bands is already over 1 at 0.3 eV, the lowest energy that is looked at, so no onset is given. A clear window, in which it stays under 1 just above the plasmon, is looked for only where the plasmon lies under 5 eV.", "At 633 nm, by axis, ε is −3.9 + 20i along a, −1.9 + 15i along b and 3.3 + 26i along c. Depending on the polarisation, it reflects 58% along a, 52% along b and 56% along c, a contrast of 6 points.", "The absorption of a small sphere of it in water has no strong, clear peak between 0.5 and 5 eV, but rises to 105 μm² per μm³ by 5 eV. The sphere's plasmon needs ε₁ near −3.5 and a small ε₂.", "From 1.16 eV to 2.15 eV, ε₁ is negative for one polarisation and positive for another, and that is the widest of several such stretches. But to count as hyperbolic it has to be larger in size than ε₂ in both, and no such range is 0.05 eV wide. Within that stretch it comes nearest at 1.39 eV, where ε is −2.5 + 25i along a, −4.4 + 19i along b and 5.7 + 24i along c."]}, "run_times": {"this_property": ["r²SCAN single point with independent-particle optics (8 atoms, 288 k-points, 144-point k-mesh for the optics, 180 bands, k·p interpolation between the k-points): 2.5 min on 4 vCPUs (AMD EPYC)."]}}